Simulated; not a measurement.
{"formula": "La4YIn5", "space_group": "P4/mmm", "property": "optical response and colour of a metal", "method": {"name": "r²SCAN", "program": "dft", "known_error": "In our tests on 21 metals, its reflectance near 633 nm missed the measured one by 4 percentage points in the median, but by 19 to 28 in copper, TiN and AuAl₂, and in an earlier test by 38 in VN."}, "notes": ["The spectrum is that of independent particles, without local fields or spin–orbit coupling. The free electrons' damping isn't calculated, but taken as 0.1 eV. The transitions between bands are smeared by 0.1 eV, and their lifetimes, which would smooth peaks and dips, are left out.", "A reflectance is a flat surface's at normal incidence, and the colour is that of its mirror reflection in daylight. They and ε are means over polarisations. The film is free-standing and has that mean ε, and the sunlight is AM1.5G. The sphere is far smaller than the wavelength, and a value for a range is a mean over photon energy.", "r²SCAN misplaces the f levels of La, so the transitions from or to them are unreliable.", "The lowest plasmon is taken as the first energy at which ε₁ rises through zero with an ε₂ under 2, or under 5 if that zero is sharp. The strongest peak of energy loss can lie far higher. Over 8 eV ε₁ often grazes zero, so the plasmon can be many eV wide, and another zero could have counted. Its energy hasn't been tested against measurement."], "values": {"unscreened_plasma_energy_of_free_electrons_eV": 2.93, "least_unscreened_plasma_energy_over_polarisations_eV": 2.29, "polarisation_of_plasmon_and_onset": "across c", "lowest_plasmon_eV": 10.27, "interband_onset_eV": null, "reflectance_percent": {"450 nm": 59, "550 nm": 61, "633 nm": 59, "650 nm": 60}, "permittivity_at_633_nm": {"ε1": -4.7, "ε2": 22}, "interband_ε2": {"0.5 eV": 28, "0.75 eV": 43, "1 eV": 46, "1.25 eV": 39, "1.5 eV": 32, "2 eV": 21, "3 eV": 9.2, "5 eV": 5.3}, "plasmonic_quality_−ε1/ε2_at_633_nm": 0.22, "colour_CIELAB": {"L*": 82, "a*": -2, "b*": 1, "C*": 2}, "sunlight_absorbed_by_an_opaque_piece_percent": 39, "daylight_through_a_10_nm_film_percent": 21, "width_of_hyperbolic_range_eV": 0.0, "absorption_of_a_small_sphere_in_water_um2_per_um3": {"400 to 700 nm": 18, "700 to 1350 nm": 4.0}, "mean_interband_ε2_from_800_to_2500_nm": 40}, "structure": {"cell": {"a": 3.876, "c": 20}, "sites": [["La", "2g", 0, 0, 0.192], ["La", "2g", 0, 0, 0.3973], ["Y", "1a", 0, 0, 0], ["In", "1d", 0.5, 0.5, 0.5], ["In", "2h", 0.5, 0.5, 0.0875], ["In", "2h", 0.5, 0.5, 0.2943]], "relaxed_in": "r²SCAN", "starting_structure": "a calculated one from the Alexandria database"}, "ground_state": {"method": "r²SCAN", "program": "dft", "energy_above_hull_meV_per_atom": 19, "magnetic_order": "none"}, "notes_on_the_results": {"notes": ["The free electrons' plasma energy is 2.93 eV (3.2 across c and 2.3 along c). The plasmon is given for light polarised across c, where the crystal conducts best. That polarisation's ε₁ first rises through zero at 0.44 eV, but with an ε₂ of 30 that is too damped to count as a plasmon. The lowest zero that is sharp, or has little loss, is the plasmon at 10.27 eV.", "Up to 8 eV, the mean ε₂ of the transitions between bands has local peaks of 46 at 1.0 eV and 7.5 at 5.8 eV. For light polarised across c, the ε₂ of the transitions between bands is already over 1 at 0.3 eV, the lowest energy that is looked at, so no onset is given. A clear window, in which it stays under 1 just above the plasmon, is looked for only where the plasmon lies under 5 eV.", "The absorption of a small sphere of it in water has no strong, clear peak between 0.5 and 5 eV, but rises to 82 μm² per μm³ by 5 eV. The sphere's plasmon needs ε₁ near −3.5 and a small ε₂.", "From 5.14 eV to 5.61 eV, ε₁ is negative for one polarisation and positive for another. But to count as hyperbolic it has to be larger in size than ε₂ in both, and no such range is 0.05 eV wide. Within that stretch it comes nearest at 5.32 eV, where ε is −0.64 + 5.9i across c and 0.63 + 5.8i along c."]}, "run_times": {"this_property": ["r²SCAN single point with independent-particle optics (10 atoms, 256 k-points, 128-point k-mesh for the optics, 198 bands, k·p interpolation between the k-points): 2.6 min on 4 vCPUs (AMD EPYC)."]}}